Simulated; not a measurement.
{"formula": "NbS2", "space_group": "P6_3/mmc", "property": "phonon spectrum", "method": {"name": "harmonic phonons by finite displacements in r²SCAN+rVV10", "program": "The DFT code for the forces and phonopy 4.13 for the interpolation, with our own scripts for the force constants and sums", "known_error": "In our tests of r²SCAN on magnetic insulators, mostly with a U, the highest optical frequency at Γ, without any longitudinal shift, was typically 1% from the measured one and at worst 35% (17 crystals), and the entropy, which lacks the spins' part, up to 22% too low (4)."}, "notes": ["The force constants are from frozen waves at 10 distinct wavevectors, on a superlattice that is at least 13 Å across.", "The k-mesh stands for a supercell 43 Å across, and not the 48 or more that we aim at in a metal, to keep within our limits on one calculation's memory and time. The softest waves were calculated again with more k-points.", "In its magnetic state the force constants repeat in a cell 2 times the primitive one, in which modes are counted.", "The band gap in r²SCAN+rVV10 is too small for Born charges, so the LO–TO splitting is left out near Γ, and the top of each band of modes may be too low. So may the highest frequency, and any gap between the bands may be too wide or not be real.", "The modes are counted in a larger cell than the crystal's primitive one, and each wave holds several of the crystal's own. So Γ, the zone's boundary and a wave that doubles the cell are here the larger cell's, and no frequency counts as the crystal's value at one of those.", "The sums over the modes are given whether or not the crystal survives to each temperature, and leave out anharmonicity, thermal expansion and the spins' part.", "An instability between the calculated wavevectors could be missed, as could a weak one to a uniform strain.", "The Debye temperature is that of a Debye spectrum with the same mean frequency, and can lie far from the usual one, which rests on the sound waves.", "Wavevectors q are in the reciprocal axes of the conventional cell.", "The remaining notes are on the crystal's structure and ground state.", "r²SCAN+rVV10 can choose the wrong magnetic order, or give one to a crystal that really has none."], "caution": "Some of these results are doubtful; see the notes after them.", "structure": {"cell": {"a": 3.34, "c": 12.14}, "sites": [["Nb", "2b", 0, 0, 0.25], ["S", "4f", "1/3", "2/3", 0.1216]], "relaxed_in": "r²SCAN+rVV10", "starting_structure": "a calculated one from the Materials Project"}, "values": {"has_imaginary_modes": false, "highest_frequency_cm-1": 407, "dispersion_in_the_larger_cell_cm-1": {"(ζ, 0, 0)": {"ζ = 0": [0, 0, 0, 32, 32, 55, 123, 129, 148, 152, 199, 200, 211, 215, 219, 221, 264, 267, 267, 269, 299, 300, 315, 316, 321, 322, 323, 324, 326, 330, 377, 382, 384, 386, 387, 407], "ζ = 1/4": [70, 79, 100, 106, 123, 123, 151, 155, 168, 169, 195, 198, 241, 247, 265, 270, 277, 280, 285, 287, 293, 297, 298, 302, 308, 310, 312, 313, 314, 315, 348, 365, 377, 380, 384, 386], "ζ = 1/2": [125, 125, 131, 131, 147, 147, 152, 152, 179, 179, 186, 186, 262, 262, 265, 265, 276, 276, 289, 289, 295, 295, 299, 299, 318, 318, 320, 320, 323, 323, 326, 326, 380, 380, 385, 385]}, "(ζ, ζ, 0)": {"ζ = 0": [0, 0, 0, 32, 32, 55, 123, 129, 148, 152, 199, 200, 211, 215, 219, 221, 264, 267, 267, 269, 299, 300, 315, 316, 321, 322, 323, 324, 326, 330, 377, 382, 384, 386, 387, 407], "ζ = 1/3*": [85, 86, 129, 132, 136, 137, 167, 172, 198, 200, 209, 211, 252, 256, 272, 274, 289, 290, 292, 294, 298, 298, 301, 302, 303, 305, 311, 311, 312, 314, 337, 352, 376, 381, 381, 383], "ζ = 1/2": [125, 125, 131, 131, 147, 147, 152, 152, 179, 179, 186, 186, 262, 262, 265, 265, 276, 276, 289, 289, 295, 295, 299, 299, 318, 318, 320, 320, 323, 323, 326, 326, 380, 380, 385, 385]}, "(0, 0, ζ)": {"ζ = 0": [0, 0, 0, 32, 32, 55, 123, 129, 148, 152, 199, 200, 211, 215, 219, 221, 264, 267, 267, 269, 299, 300, 315, 316, 321, 322, 323, 324, 326, 330, 377, 382, 384, 386, 387, 407], "ζ = 1/4*": [12, 12, 21, 29, 29, 51, 124, 128, 148, 151, 199, 200, 212, 215, 219, 221, 264, 266, 268, 269, 299, 300, 315, 316, 322, 322, 324, 324, 326, 329, 378, 382, 384, 386, 390, 405], "ζ = 1/2": [22, 22, 22, 22, 39, 39, 126, 126, 150, 150, 199, 199, 213, 213, 220, 220, 265, 265, 268, 268, 300, 300, 315, 315, 322, 322, 324, 324, 327, 327, 381, 381, 385, 385, 399, 399]}}, "density_of_states": {"bin_width_cm-1": 25, "percent_of_modes": [0, 1, 3, 4, 6, 7, 5, 6, 3, 4, 9, 16, 20, 3, 2, 12, 0]}, "mean_frequency_cm-1": 252, "mean_frequency_by_element_cm-1": {"Nb": 195, "S": 280}, "debye_temperature_of_the_mean_frequency_K": 483, "widest_gap_cm-1": 0, "zero_point_energy_meV_per_atom": 46.8, "vibrational_free_energy_meV_per_atom": {"50 K": 47, "100 K": 45, "200 K": 33, "298 K": 12, "600 K": -91, "1000 K": -287}, "vibrational_entropy_J_per_K_mol_atoms": {"50 K": 1.6, "100 K": 6.0, "200 K": 16.1, "298 K": 24.3, "600 K": 40.5, "1000 K": 53.0}, "isochoric_heat_capacity_J_per_K_mol_atoms": {"50 K": 3.3, "100 K": 10.2, "200 K": 18.8, "298 K": 21.8, "600 K": 24.1, "1000 K": 24.6}, "isochoric_specific_heat_at_298_K_J_per_g_K": 0.417, "mean_on_site_force_constant_N_per_m": {"Nb": 258, "S": 160}, "rms_displacement_along_one_axis_at_298_K_Å": {"Nb": 0.078, "S": 0.085}, "rms_displacement_along_one_axis_at_0_K_Å": {"Nb": 0.036, "S": 0.048}, "rms_displacement_by_axis_at_298_K_Å": {"Nb": {"c": 0.098, "perpendicular to c": 0.066}, "S": {"c": 0.092, "perpendicular to c": 0.081}}}, "measured": ["Measured: Debye temperature 304 K (powder, calorimetric, relaxation calorimetry).", "Measured: Debye temperature 259 K (2H, calorimetric, heat capacity).", "Measured on NbS2 (phase not stated): standard entropy 71 J/(mol K) (298.15 K).", "Measured on NbS2 (phase not stated): standard entropy 71 J/(mol K), or 23.7 J/(K·mol of atoms) (298.15 K).", "Measured on NbS2 (phase not stated): standard entropy 23.7 J/(K·mol of atoms) (298.15 K)."], "ground_state": {"method": "r²SCAN+rVV10", "program": "dft", "energy_above_hull_meV_per_atom": 0, "magnetic_order": "antiferromagnetic"}, "notes_on_the_results": {"notes": ["With so small a gap the electrons are smeared by 0.15 eV, as a metal's are, which can put some of them across it.", "At Γ the optical modes are at 32, 32, 55, 123, 129, 148, 152, 199, 200, 211, 215, 219, 221, 264, 267, 267, 269, 299, 300, 315, 316, 321, 322, 323, 324, 326, 330, 377, 382, 384, 386, 387 and 407 cm⁻¹.", "On the zone's boundary, where a wave doubles the cell, the lowest mode at each point is 22 cm⁻¹ at q = (0, 0, 1/2), 69 cm⁻¹ at q = (1/4, 0, 0), 72 cm⁻¹ at q = (1/4, 0, 1/2), 123 cm⁻¹ at q = (1/4, 1/4, 1/2), 123 cm⁻¹ at q = (1/4, 1/4, 0), 125 cm⁻¹ at q = (1/2, 0, 0) and 128 cm⁻¹ at q = (1/2, 0, 1/2). The softest has 60% of its kinetic energy on Nb and 40% on S, and moves the atoms mostly perpendicular to c.", "The spectrum has no gap wider than 6 cm⁻¹.", "The forces are those of its calculated antiferromagnetic order at 0 K.", "The dispersion's lines are in the reciprocal axes of the conventional cell, and run from Γ up to the wave that doubles the cell in which modes are counted, so each point also has the modes that are folded onto it. A point with * is interpolated, which is least sure for the lowest branches, and can make a real mode imaginary. The moments make some equivalent directions unlike. Each line is only one of those, and its indices don't say which. Without the LO–TO splitting, its longitudinal modes may be too low at ζ = 0, and any interpolated point is less sure.", "The remaining notes are on the crystal's structure and ground state.", "In its magnetic order, a distortion shifts atoms by up to 0.02 Å, which is averaged out in the structure that is given.", "Calculated moments can open a gap as narrow as this crystal's in one that is really a metal, as r²SCAN's do in TaSe₂, though a real gap may also be wider."]}, "run_times": {"this_property": ["r²SCAN+rVV10 single point, 71 runs (spin-polarised): from 21 s (24 atoms, 128 k-points) to 11 min (96 atoms, 32 k-points) on 16 vCPUs, summing to 2.9 h.", "r²SCAN+rVV10 single point, 6 runs (48 atoms, 192 k-points, spin-polarised): 2.5 to 3.9 min each on 32 vCPUs (AMD EPYC), summing to 19 min.", "phonopy, phonon spectrum and thermal properties from given force constants (12 atoms): 2 s on 4 vCPUs (AMD EPYC).", "phonopy, phonon density of states from given force constants (12 atoms): 2 s on 4 vCPUs (AMD EPYC).", "phonopy, phonon dispersion from given force constants (12 atoms): 1 s on 4 vCPUs (Intel Xeon).", "Together these used 56 vCPU-hours."]}}